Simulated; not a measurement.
{"formula": "LaNiPt3B", "space_group": "P6/mmm", "property": "relaxed structure and formation energy", "method": {"name": "r²SCAN", "program": "our DFT code", "known_error": "On alloys and other crystals with few anions or none in our tests, it missed measured formation enthalpies by 0.05 eV per atom and volumes by 1.5% on average. Its competing phases and elements may have used any of our builds. Put on one zero, their energies agreed within 0.13 meV per atom in nine of ten, but about one magnetic run in fifty ended in another state."}, "notes": ["A learned potential took the relaxation's first steps, and DFT finished it. No distortion of lower symmetry was looked for, except any that an order of spins or orbitals brings, so the crystal may be unstable against one.", "The values with spin–orbit coupling rest on a further run, with no atom moved. All the others leave it out. In our tests on six compounds, our DFT code and VASP differed by 0.01 eV per atom on average in the coupling's effect on the formation energy.", "The hull is built from a list of measured and predicted phases of these elements, in the same method. Most of those were relaxed by a learned potential and then loosely by DFT, which in a few left the potential's cell as it was.", "In our tests the cohesive energies of 22 transition metals missed by 0.4 eV per atom on average, and a compound carries its elements' errors in proportion.", "The states at the Fermi level are averaged over about 0.1 eV.", "A label such as La1 counts that element's sites, in the structure's order.", "Our list of phases has no other structure of this formula, so none was compared."], "values": {"formation_energy_eV_per_atom": -0.763, "energy_above_hull_meV_per_atom": 65, "cohesive_energy_eV_per_atom": 6.07, "band_gap_eV": 0.0, "states_at_fermi_level_per_eV_per_atom": 0.37, "unenhanced_sommerfeld_coefficient_mJ_per_K2_per_mol_of_atoms": 0.87, "density_g_per_cm3": 13.87, "volume_Å3_per_atom": 15.83, "magnetic_order": "none", "formation_energy_with_spin_orbit_eV_per_atom": -0.746, "band_gap_with_spin_orbit_eV": 0.0, "states_at_fermi_level_with_spin_orbit_per_eV_per_atom": 0.39, "dimensions_of_bonding": 3, "is_polar": false, "nearest_neighbours_Å": {"Pt–B": 2.22, "Ni–Pt": 2.63, "La–Ni": 3.15, "La–Pt": 3.15}, "neighbours": {"La1": "6 Ni at 3.15 Å, 12 Pt at 3.45 Å and 2 La at 3.67 Å", "La2": "12 Pt at 3.15 Å, 6 B at 3.15 Å and 2 La at 3.67 Å", "Ni": "6 Pt at 2.63 Å, 3 Ni at 3.15 Å and 3 La at 3.15 Å", "Pt": "2 B at 2.22 Å (90° apart), 2 Ni at 2.63 Å, 4 Pt at 2.73 Å and 4 La (2 at 3.15 and 2 at 3.45 Å) [1 more Pt at 3.13 Å]", "B": "6 Pt at 2.22 Å and 3 La at 3.15 Å [BPt₆La₃ tricapped trigonal prism]"}, "lowest_mixture_of_other_formulas": [{"formula": "LaPt3B", "space_group": "P4mm", "share_of_atoms": 0.482, "formation_energy_eV_per_atom": -0.98, "structure_is_by_analogy": true}, {"formula": "Ni3B", "space_group": "Pnma", "share_of_atoms": 0.222, "formation_energy_eV_per_atom": -0.241, "structure_is_from": "the Materials Project"}, {"formula": "La2Pt8B", "space_group": "Amm2", "share_of_atoms": 0.161, "formation_energy_eV_per_atom": -0.911, "structure_is_by_analogy": true}, {"formula": "La7Pt16", "space_group": "I-42m", "share_of_atoms": 0.135, "formation_energy_eV_per_atom": -1.148, "structure_is_by_analogy": true}], "energy_above_that_mixture_meV_per_atom": 65}, "structure": {"cell": {"a": 5.464, "c": 7.347}, "sites": [["La", "1a", 0, 0, 0], ["La", "1b", 0, 0, 0.5], ["Ni", "2c", "1/3", "2/3", 0], ["Pt", "6i", 0.5, 0, 0.287], ["B", "2d", "1/3", "2/3", 0.5]], "relaxed_in": "r²SCAN", "before_relaxation": {"source": "a calculated one from the Open Quantum Materials Database", "space_group": "P6/mmm", "cell": {"a": 5.492, "c": 7.398}, "sites": [["La", "1a", 0, 0, 0], ["La", "1b", 0, 0, 0.5], ["Ni", "2c", "1/3", "2/3", 0], ["Pt", "6i", 0.5, 0, 0.2881], ["B", "2d", "1/3", "2/3", 0.5]]}}, "notes_on_the_results": {"notes": ["The formation energy is relative to double hcp La, ferromagnetic fcc Ni, fcc Pt and α-rhombohedral B.", "No lower state came from starting with parallel or opposed spins."]}, "run_times": {"relaxation_and_ground_state": ["The learned potential PET-OMat, first guess at the structure, which DFT may not use (12 atoms): 7 s on 4 vCPUs (AMD EPYC).", "Our DFT code, r²SCAN single point, 10 runs (12 atoms): from 10 s (245 k-points, light settings) to 29 s (245 k-points, spin-polarised, light settings) on 4 vCPUs (Intel Xeon), summing to 2.9 min.", "Our DFT code, r²SCAN single point, 4 runs (24 atoms, spin-polarised, light settings): from 17 s (147 k-points) to 28 s (120 k-points) on 16 vCPUs, summing to 85 s.", "Our DFT code, r²SCAN relaxation (12 atoms, 245 k-points, 4 steps): 7 s on 16 vCPUs (Intel Xeon).", "Our DFT code, r²SCAN single point with band energies (12 atoms, 294 k-points, bands at 109 k-points): 10 s on 16 vCPUs (Intel Xeon).", "Our DFT code, r²SCAN single point with density of states (12 atoms, 108 k-points, 864-point k-mesh for the density of states): 19 s on 4 vCPUs (Intel Xeon).", "Our DFT code, r²SCAN+SOC single point with density of states (12 atoms, 108 k-points, 864-point k-mesh for the density of states): 14 s on 16 vCPUs (AMD EPYC).", "Together these used 44 vCPU-minutes."]}}